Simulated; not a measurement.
{"formula": "Hg4BeSe5", "space_group": "I-4", "property": "electronic permittivity and Born charges", "method": {"name": "HSE06 perturbation theory, with the ions held, on the structure from r²SCAN+rVV10", "program": "dft", "known_error": "In our tests of HSE06 on 19 crystals without moments, the electronic permittivity was typically 2% from the measured one, and at worst 35% too low."}, "notes": ["The structure's stability wasn't tested in HSE06.", "The remaining notes are on the crystal's structure and ground state.", "With spin–orbit coupling a gap in r²SCAN+rVV10 is usually too narrow, so it needn't be nearer the real one than the gap without."], "caution": "Some of these results are doubtful; see the notes after them.", "structure": {"cell": {"a": 9.336, "c": 5.957}, "sites": [["Hg", "8g", 0.1011, 0.2874, 0.4983], ["Be", "2a", 0, 0, 0], ["Se", "2c", 0, 0.5, 0.25], ["Se", "8g", 0.0843, 0.8201, 0.789]], "relaxed_in": "r²SCAN+rVV10", "starting_structure": "a calculated one, made by putting other elements into a structure from the Materials Project or the Crystallography Open Database and relaxing it with the learned potential PET-OMat"}, "values": {"electronic_permittivity": null, "refractive_index": null, "principal_refractive_indices": null, "birefringence": null, "reflectance_below_the_gap": null, "electronic_polarisability_Å3_per_formula_unit": null, "electronic_permittivity_tensor": null, "born_charges_e": null}, "ground_state": {"method": "r²SCAN+rVV10", "program": "dft", "energy_above_hull_meV_per_atom": 35, "magnetic_order": "none"}, "notes_on_the_results": {"notes": ["The numbers that follow are only as calculated, and are too unsure to count as results. The response to a field didn't converge with the k-points of our usual mesh, and no finer one was run. The DFT code puts the error of ε∞ at 4.7.", "Electronic permittivity ε∞, with the ions held: 9.14 in the plane of a and b and 8.80 along c, with a mean of 9.02. Well below the gap and above the vibrations, the mean gives a refractive index of 3.004, and the birefringence is 0.057, with the lower index for a field along c.", "Born charges in e, as means over directions: Hg +2.82, Be +1.73, Se1 −2.68, Se2 −2.59 (principal values −2.95, −2.48 and −2.32).", "Where the gap without exact exchange is narrow or closed, as it is here, HSE06's electronic permittivity can be far off.", "Spin–orbit coupling closes the gap in r²SCAN+rVV10, so these values, which leave it out, may be far off.", "The remaining notes are on the crystal's structure and ground state.", "In r²SCAN+rVV10, a gap as narrow as this crystal's is often half the real one, or less."]}, "run_times": {"this_property": ["HSE06 single point (10 atoms, 32 k-points): 28 s on 16 vCPUs (AMD EPYC).", "HSE06 DFPT permittivity and Born charges with their ground state (10 atoms, 32 k-points, 192-point k-mesh for the field's response in a reduced basis, 3×3×3 k-mesh for the exact exchange in that response): 36 min on 32 vCPUs (Intel Xeon).", "Together these used 19 vCPU-hours."]}}